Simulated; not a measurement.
{"formula": "HfCoCuAl", "space_group": "P-3m1", "property": "magnetic ground state among collinear orders", "method": {"name": "r²SCAN", "program": "dft", "known_error": "On metals of V to Ni other than oxides and halides in our tests, it told rightly whether a magnet has a net moment or is an antiferromagnet in 82 of 96, made strong magnets' net moments 14% too large on average, and gave moments to 13 of 22 that have no magnetic order. Its competing phases and elements may have used any of our builds. Put on one zero, their energies agreed within 0.13 meV per atom in nine of ten, but about one magnetic run in fifty ended in another state."}, "notes": ["The moments are spins alone, and a site's is that within a sphere whose radius is about 0.4 of its atom's shortest bond.", "The values with spin–orbit coupling rest on a further run, with no atom moved and the spins started along c. All the others leave it out.", "r²SCAN puts the magnetic metals Cr, Fe and Co too low in energy beside many of their compounds, so one that has been made can seem unstable, most of all where that element is among its competing phases.", "Plain r²SCAN's moments in the antiferromagnetic metals that we tested were about right where the measured ones are large, but 1 to 2 μB too high where those are about 2 μB or less. Plain r²SCAN also gives moments, small or large, to many metals that have no magnetic order."], "caution": "Some of these results are doubtful; see the notes after them.", "values": {"magnetic_order": "antiferromagnetic", "kind_of_order_is_decided_in_this_method": true, "net_moment_μB_per_formula_unit": 0.0, "site_moments_μB": {"Hf": [0.06, -0.06], "Co": [0.99, -0.99]}, "with_spin_orbit": {"sizes_of_spin_moments_μB": {"Co": 0.96}}, "without_it_on_the_same_k_points": {"sizes_of_spin_moments_μB": {"Co": 0.98}}, "list_of_orders": [{"order": "the ground state's order (spins opposed in 1/3 of the Co–Co pairs at 2.78 Å, 2/3 at 4.96 Å and 2/3 at 6.94 Å)", "energy_meV_per_magnetic_atom": -28}, {"order": "spins opposed in 1/3 of the Co–Co pairs at 2.78 Å, all at 4.96 Å and 2/3 at 6.94 Å", "energy_meV_per_magnetic_atom": -26}, {"order": "spins opposed in 1/3 of the Co–Co pairs at 2.78 Å, 2/3 at 4.96 Å and 1/3 at 6.94 Å", "energy_meV_per_magnetic_atom": -21}, {"order": "spins opposed in 1/3 of the Co–Co pairs at 2.78 Å, all at 4.96 Å and 1/3 at 6.94 Å", "energy_meV_per_magnetic_atom": -15.4}, {"order": "parallel spins (0.5 μB on Co)", "energy_meV_per_magnetic_atom": 0}]}, "structure": {"cell": {"a": 4.129, "c": 7.951}, "sites": [["Hf", "2d", "1/3", "2/3", 0.2349], ["Co", "2d", "1/3", "2/3", 0.9071], ["Cu", "2d", "1/3", "2/3", 0.5836], ["Al", "1a", 0, 0, 0], ["Al", "1b", 0, 0, 0.5]], "relaxed_in": "r²SCAN", "starting_structure": "a calculated one from the Open Quantum Materials Database"}, "ground_state": {"method": "r²SCAN", "program": "dft", "energy_above_hull_meV_per_atom": 87}, "notes_on_the_results": {"notes": ["By their coarse meshes of k-points, the list's energies can be several meV off.", "Spins are opposed in 1/3 of the Co–Co pairs at 2.80 Å.", "This is the lowest state found from 12 collinear starts. The list's distances and energies, per Co, are from rougher runs with fewer k-points, on the structure relaxed from parallel spins. With the two compared states relaxed and with the full k-points, this state lies 32 meV per Co below the state without moments. The list leaves out further states, from −11.8 up."]}}